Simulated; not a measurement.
{"formula": "Pd7Cu2Zn2", "space_group": "C2/m", "property": "optical response and colour of a metal", "method": {"name": "r²SCAN", "program": "dft", "known_error": "In our tests on 21 metals, its reflectance near 633 nm missed the measured one by 4 percentage points in the median, but by 19 to 28 in copper, TiN and AuAl₂, and in an earlier test by 38 in VN."}, "notes": ["The spectrum is that of independent particles, without local fields or spin–orbit coupling. The free electrons' damping isn't calculated, but taken as 0.1 eV. The transitions between bands are smeared by 0.1 eV, and their lifetimes, which would smooth peaks and dips, are left out.", "A reflectance is a flat surface's at normal incidence, and the colour is that of its mirror reflection in daylight. They and ε are means over polarisations. The film is free-standing and has that mean ε, and the sunlight is AM1.5G. The sphere is far smaller than the wavelength, and a value for a range is a mean over photon energy.", "The lowest plasmon is taken as the first energy at which ε₁ rises through zero with an ε₂ under 2, or under 5 if that zero is sharp."], "values": {"unscreened_plasma_energy_of_free_electrons_eV": 3.75, "least_unscreened_plasma_energy_over_polarisations_eV": 3.47, "polarisation_of_plasmon_and_onset": "in the direction in which the crystal conducts best", "lowest_plasmon_eV": null, "interband_onset_eV": null, "reflectance_percent": {"450 nm": 56, "550 nm": 60, "633 nm": 61, "650 nm": 61}, "permittivity_at_633_nm": {"ε1": -5.2, "ε2": 23}, "interband_ε2": {"0.5 eV": 88, "0.75 eV": 51, "1 eV": 39, "1.25 eV": 31, "1.5 eV": 27, "2 eV": 22, "3 eV": 12, "5 eV": 5.1}, "plasmonic_quality_−ε1/ε2_at_633_nm": 0.23, "colour_CIELAB": {"L*": 82, "a*": 0, "b*": 3, "C*": 3}, "sunlight_absorbed_by_an_opaque_piece_percent": 37, "daylight_through_a_10_nm_film_percent": 22, "width_of_hyperbolic_range_eV": 0.0, "absorption_of_a_small_sphere_in_water_um2_per_um3": {"400 to 700 nm": 16, "700 to 1350 nm": 4.7}, "mean_interband_ε2_from_800_to_2500_nm": 43}, "structure": {"cell": {"a": 6.564, "b": 7.428, "c": 6.602, "beta": 104.11}, "sites": [["Pd", "2a", 0, 0, 0], ["Pd", "4i", 0.1601, 0, 0.4178], ["Pd", "8j", 0.2193, 0.3114, 0.1922], ["Cu", "4h", 0, 0.3129, 0.5], ["Zn", "4i", 0.3935, 0, 0.1574]], "relaxed_in": "r²SCAN", "starting_structure": "a calculated one from the Alexandria database"}, "ground_state": {"method": "r²SCAN", "program": "dft", "energy_above_hull_meV_per_atom": 88, "magnetic_order": "none"}, "notes_on_the_results": {"notes": ["The free electrons' plasma energy is 3.75 eV (4.1 at 6° from c, 3.7 nearly perpendicular to the bc plane and 3.5 along b). The plasmon is given for light polarised in the direction in which the crystal conducts best. That polarisation's ε₁ first rises through zero at 6.96 eV, but with an ε₂ of 2.3 that is too damped to count as a plasmon. With such a loss a zero counts only if its width is under a fifth of its energy, and this one's width is 2.86 eV. That polarisation has no plasmon up to 24 eV.", "For light polarised in the direction in which the crystal conducts best, the ε₂ of the transitions between bands is already over 1 at 0.3 eV, the lowest energy that is looked at, so no onset is given.", "At 633 nm, depending on the polarisation, the reflectance runs from 59 to 63%, a contrast of 4 points.", "The absorption of a small sphere of it in water has no strong, clear peak between 0.5 and 5 eV, but rises to 103 μm² per μm³ by 5 eV. The sphere's plasmon needs ε₁ near −3.5 and a small ε₂.", "From 1.31 eV to 1.92 eV, ε₁ is negative for one polarisation and positive for another, and that is the widest of several such stretches. But to count as hyperbolic it has to be larger in size than ε₂ in both, and no such range is 0.05 eV wide. Within that stretch it comes nearest at 1.64 eV, where ε is −9.3 + 26i along b and 2.5 + 27i nearly perpendicular to the bc plane."]}, "run_times": {"this_property": ["r²SCAN single point with independent-particle optics (11 atoms, 384 k-points, 192-point k-mesh for the optics, 180 bands, k·p interpolation between the k-points): 59 s on 16 vCPUs (Intel Xeon)."]}}